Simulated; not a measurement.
{"formula": "Ac2MgHfO6", "space_group": "P2_1/c", "property": "orbital make-up of the electronic states", "method": {"name": "r²SCAN, with Löwdin's projections of the states", "program": "our DFT code", "known_error": "In our tests on 61 crystals, our DFT code and VASP agreed within 0.05 eV on a centre and 1 point on a share nine times in ten, but another choice of orbitals often changes a share by 10 to 60% of itself, and typically moves a centre by 0.1 eV, or by 0.3 for an early metal's d and 0.7 for a metal's p."}, "notes": ["Our DFT code projects the states on free atoms' orbitals, made orthogonal by Löwdin's method, and our own script averages over energy, so counts and shares are approximate.", "A shell's centre is the mean energy of the middle 80% of its filled states, over all its element's atoms, and its marks are the means around their 10% and 90% points. Its count includes its share of the bonds, so a formally empty shell has one too.", "What a shell has below the lowest energy that is counted, as in the 2s bands of N, O and F, is left out, so its count can be short.", "Energies are from the valence-band top, and states are counted down to −12 eV. A shell may have gaps between its marks, so its centre is a mean and needn't be a level. Weight in a distant band can pull a mark far out, and the centre too.", "The shares of the highest filled and the lowest empty state are means over any states that are degenerate with them. Those within 0.3 eV can differ, since a flatter band nearby can outweigh that state.", "The rest of the states lies in shells that aren't named, such as most elements' outer s, or in no orbital, as between the atoms. Most metals' empty p shells aren't projected on, so their neighbours' counts and shares take in part of that weight.", "The d shell of Ac is wide enough to take in part of the neighbours' states, so its weight in the filled states can be too high.", "The f shell of Ac is empty in the free atom, so its count is mixed in from other states, and its weight in the filled states depends much on the projection.", "r²SCAN puts the empty f levels of Ac too low, so their share of the lowest empty states can be too high.", "These states are calculated without spin–orbit coupling, which would split Hf 5d.", "The remaining notes are on the crystal's structure and ground state.", "The gap in r²SCAN is typically 20 to 30% too narrow, by our tests.", "With spin–orbit coupling a gap in r²SCAN is usually too narrow, so it needn't be nearer the real one than the gap without."], "structure": {"cell": {"a": 5.788, "b": 5.794, "c": 10.011, "beta": 125.23}, "sites": [["Mg", "2a", 0, 0, 0], ["Ac", "4e", 0.243, 0.0264, 0.7492], ["Hf", "2d", 0.5, 0, 0.5], ["O", "4e", 0.1815, 0.2176, 0.4607], ["O", "4e", 0.2416, 0.7202, 0.4593], ["O", "4e", 0.3264, 0.0162, 0.2516]], "relaxed_in": "r²SCAN", "starting_structure": "a calculated one from the Alexandria database"}, "values": {"filled_shells": {"Ac 6d": {"electrons_per_atom": 1.1, "centre_eV": -2.19, "lower_mark_eV": -3.5, "upper_mark_eV": -0.8}, "Ac 5f": {"electrons_per_atom": 0.4, "centre_eV": -1.67, "lower_mark_eV": -3.5, "upper_mark_eV": -0.5}, "Hf 5d": {"electrons_per_atom": 1.7, "centre_eV": -2.61, "lower_mark_eV": -3.6, "upper_mark_eV": -1.6}, "O 2p": {"electrons_per_atom": 4.9, "centre_eV": -1.6, "lower_mark_eV": -3.3, "upper_mark_eV": -0.3}}, "shares_within_0.3_eV_of_the_valence_band_top_percent": {"O 2p": 93, "Ac 6d": 2, "Ac 5f": 1, "the rest": 4}, "shares_within_0.3_eV_of_the_conduction_band_bottom_percent": {"Hf 5d": 40, "Ac 6d": 34, "O 2p": 11, "Ac 5f": 9, "the rest": 5}, "shares_of_the_highest_filled_state_percent": {"O 2p": 95, "Ac 6d": 1, "Ac 5f": 1, "the rest": 3}, "shares_of_the_lowest_empty_state_percent": {"Ac 6d": 74, "O 2p": 9, "Hf 5d": 8, "Ac 5f": 2, "the rest": 6}}, "ground_state": {"method": "r²SCAN", "program": "our DFT code", "energy_above_hull_meV_per_atom": 0, "magnetic_order": "none"}, "run_times": {"this_property": ["Our DFT code, r²SCAN single point with density of states (20 atoms, 75 k-points, 700-point k-mesh for the density of states): 93 s on 16 vCPUs (Intel Xeon)."]}}